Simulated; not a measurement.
{"formula": "RhSnSb", "space_group": "P2_1/c", "property": "relaxed structure and formation energy", "method": {"name": "r²SCAN", "program": "dft", "known_error": "On compounds other than oxides and halides in our tests, it missed measured formation enthalpies by 0.06 eV per atom and volumes by 1.6% on average. Its competing phases and elements may have used any of our builds. Put on one zero, their energies agreed within 0.13 meV per atom in nine of ten, but about one magnetic run in fifty ended in another state."}, "notes": ["DFT took every step of the relaxation. No distortion of lower symmetry was looked for, except any that an order of spins or orbitals brings, so the crystal may be unstable against one.", "The values with spin–orbit coupling rest on a further run, with no atom moved. All the others leave it out.", "The hull is built from a list of measured and predicted phases of these elements, in the same method. Most of those were relaxed by a learned potential and then loosely by DFT, which in a few left the potential's cell as it was.", "In our tests the cohesive energies of 22 transition metals missed by 0.4 eV per atom on average, and a compound carries its elements' errors in proportion.", "The states at the Fermi level are averaged over about 0.1 eV.", "The formation energy is relative to fcc Rh, grey Sn and rhombohedral Sb.", "Our list of phases has no other structure of this formula, so none was compared.", "r²SCAN puts grey tin, the reference for Sn, about 0.1 eV per atom too far below white tin, the metal (against the real difference in Mehl et al., arXiv:2010.07168). So a metal's formation energy can be about 0.1 eV too high for each Sn atom, as our fit to measured intermetallics also finds, with a wide scatter. That changes its energy above the hull only where elemental Sn is a competing phase."], "caution": "Some of these results are doubtful; see the notes after them.", "structure": {"cell": {"a": 6.383, "b": 6.645, "c": 6.922, "beta": 117.43}, "sites": [["Rh", "4e", 0.2425, 0.0074, 0.4974], ["Sn", "4e", 0.3449, 0.6486, 0.6908], ["Sb", "4e", 0.1597, 0.1275, 0.8195]], "relaxed_in": "r²SCAN", "before_relaxation": {"source": "a calculated one from the Alexandria database", "space_group": "P2_1/c", "cell": {"a": 6.42, "b": 6.703, "c": 6.951, "beta": 117.46}, "sites": [["Rh", "4e", 0.2415, 0.0084, 0.4964], ["Sn", "4e", 0.345, 0.6517, 0.6911], ["Sb", "4e", 0.1603, 0.1283, 0.8209]]}}, "values": {"formation_energy_eV_per_atom": -0.387, "energy_above_hull_meV_per_atom": 69, "cohesive_energy_eV_per_atom": 4.14, "band_gap_eV": 0.0, "states_at_fermi_level_per_eV_per_atom": 0.48, "unenhanced_sommerfeld_coefficient_mJ_per_K2_per_mol_of_atoms": 1.14, "density_g_per_cm3": 8.75, "volume_Å3_per_atom": 21.72, "magnetic_order": "none", "formation_energy_with_spin_orbit_eV_per_atom": -0.384, "band_gap_with_spin_orbit_eV": 0.0, "states_at_fermi_level_with_spin_orbit_per_eV_per_atom": 0.47, "dimensions_of_bonding": 3, "is_polar": false, "nearest_neighbours_Å": {"Rh–Sb": 2.64, "Rh–Sn": 2.66}, "neighbours": {"Rh": "3 Sb (1 at 2.64, 1 at 2.65 and 1 at 2.66 Å), 3 Sn (1 at 2.66, 1 at 2.69 and 1 at 2.70 Å) and 2 Rh at 3.11 and 3.27 Å", "Sn": "3 Rh (1 at 2.66, 1 at 2.69 and 1 at 2.70 Å) and 3 Sb (1 at 2.93, 1 at 3.19 and 1 at 3.20 Å)", "Sb": "3 Rh (1 at 2.64, 1 at 2.65 and 1 at 2.66 Å) and 3 Sn (1 at 2.93, 1 at 3.19 and 1 at 3.20 Å)"}, "shortest_distances_of_other_pairs_Å": {"Sn–Sn": 3.71, "Sb–Sb": 3.78}, "lowest_mixture_of_other_formulas": [{"formula": "RhSb2", "space_group": "P2_1/c", "share_of_atoms": 0.5, "formation_energy_eV_per_atom": -0.505, "structure_is_from": "the Materials Project"}, {"formula": "RhSn2", "space_group": "Fm-3m", "share_of_atoms": 0.5, "formation_energy_eV_per_atom": -0.407, "structure_is_by_analogy": true}], "energy_above_that_mixture_meV_per_atom": 69}, "notes_on_the_results": {"notes": ["Started from a learned potential's guess instead, DFT relaxes the crystal into another form, which isn't clearly lower.", "No lower state came from starting with parallel or opposed spins."]}, "run_times": {"relaxation_and_ground_state": ["The learned potential PET-MAD, first guess at the structure, which DFT may not use (12 atoms): 12 s on 4 vCPUs (Intel Xeon).", "r²SCAN single point, 7 runs (12 atoms): from 23 s (32 k-points, spin-polarised) to 36 s (120 k-points, light settings) on 4 vCPUs (Intel Xeon), summing to 3.2 min.", "r²SCAN single point, 18 runs: from 6 s (12 atoms, 120 k-points, spin-polarised, light settings) to 37 s (24 atoms, 72 k-points, spin-polarised, light settings) on 16 vCPUs, summing to 4.7 min.", "r²SCAN relaxation, 6 runs (12 atoms): from 16 s (144 k-points, 8 steps) to 51 s (336 k-points, 6 steps) on 16 vCPUs, summing to 2.6 min.", "r²SCAN single point with band energies (12 atoms, 180 k-points, bands at 270 k-points): 11 s on 16 vCPUs (AMD EPYC).", "r²SCAN single point with density of states (12 atoms, 90 k-points, 720-point k-mesh for the density of states): 24 s on 16 vCPUs (Intel Xeon).", "r²SCAN+SOC single point with density of states (12 atoms, 90 k-points, 720-point k-mesh for the density of states): 54 s on 16 vCPUs (AMD EPYC).", "Together these used 2.6 vCPU-hours."]}}